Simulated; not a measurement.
{"formula": "CaBiCr2O8", "space_group": "I-4m2", "property": "relaxed structure and formation energy", "method": {"name": "r²SCAN", "program": "dft", "known_error": "On oxides and halides in our tests, it missed measured formation enthalpies by 0.07 eV per atom and volumes by 1% on average. Its competing phases and elements may have used any of our builds. Put on one zero, their energies agreed within 0.13 meV per atom in nine of ten, but about one magnetic run in fifty ended in another state."}, "notes": ["A learned potential took the relaxation's first steps, and DFT finished it. No distortion of lower symmetry was looked for, except any that an order of spins or orbitals brings, so the crystal may be unstable against one.", "The values with spin–orbit coupling rest on a further run, with no atom moved and the spins started along c. All the others leave it out. In our tests on four compounds of Pb, formation energies lay 0.12 eV per atom below measured enthalpies on average without the coupling, and 0.03 below with it.", "The hull is built from a list of measured and predicted phases of these elements, in the same method. Most of those were relaxed by a learned potential and then loosely by DFT, which in a few left the potential's cell as it was.", "In our tests the cohesive energies of 22 transition metals missed by 0.4 eV per atom on average, and a compound carries its elements' errors in proportion.", "Without spin–orbit coupling, which lowers free atoms of Tl, Pb, Bi and Po, the cohesive energy is too high.", "A label such as Cr1 counts that element's sites, in the structure's order.", "Our list of phases has no other structure of this formula, so none was compared.", "Without a U, r²SCAN can turn an insulating oxide or halide with moments into a metal.", "r²SCAN can give a metal moments that are too large, or that the real one lacks, and can choose the wrong order."], "caution": "Some of these results are doubtful; see the notes after them.", "values": {"formation_energy_eV_per_atom": -2.093, "energy_above_hull_meV_per_atom": 40, "cohesive_energy_eV_per_atom": 4.93, "band_gap_eV": 0.0, "states_at_fermi_level_per_eV_per_atom": 0.27, "unenhanced_sommerfeld_coefficient_mJ_per_K2_per_mol_of_atoms": 0.63, "density_g_per_cm3": 4.81, "volume_Å3_per_atom": 13.85, "magnetic_order": "ferromagnetic", "kind_of_order_is_decided_in_this_method": true, "net_moment_μB_per_formula_unit": 1.0, "formation_energy_with_spin_orbit_eV_per_atom": -2.048, "band_gap_with_spin_orbit_eV": 0.0, "states_at_fermi_level_with_spin_orbit_per_eV_per_atom": 0.26, "dimensions_of_bonding": 3, "is_polar": false, "nearest_neighbours_Å": {"Cr–O": 1.67, "Bi–O": 2.38, "Ca–O": 2.39}, "neighbours": {"Ca": "8 O (4 at 2.39 and 4 at 2.50 Å) [distorted CaO₈ triangular dodecahedron]", "Bi": "8 O (4 at 2.38 and 4 at 2.48 Å) [distorted BiO₈ triangular dodecahedron]", "Cr1": "4 O at 1.67 Å [CrO₄ tetrahedron, angles 103 to 113°]", "Cr2": "4 O at 1.67 Å [CrO₄ tetrahedron, angles 102 to 113°]", "O1": "1 Cr at 1.67 Å, 1 Bi at 2.38 Å and 1 Ca at 2.50 Å", "O2": "1 Cr at 1.67 Å, 1 Ca at 2.39 Å and 1 Bi at 2.48 Å"}, "shortest_distances_of_other_pairs_Å": {"Ca–Cr": 3.16, "Bi–Cr": 3.16, "Ca–Bi": 3.95, "Cr–Cr": 3.95}, "lowest_mixture_of_other_formulas": [{"formula": "CaCrO4", "space_group": "I4_1/amd", "share_of_atoms": 0.5, "formation_energy_eV_per_atom": -2.529, "structure_is_from": "the Materials Project"}, {"formula": "Bi6Cr2O15", "space_group": "Ccc2", "share_of_atoms": 0.287, "formation_energy_eV_per_atom": -1.559, "structure_is_from": "the Materials Project"}, {"formula": "CrO2", "space_group": "P4_2/mnm", "share_of_atoms": 0.125, "formation_energy_eV_per_atom": -2.185, "structure_is_from": "the Materials Project"}, {"formula": "Bi2Cr4O15", "space_group": "P-1", "share_of_atoms": 0.087, "formation_energy_eV_per_atom": -1.683}], "energy_above_that_mixture_meV_per_atom": 40}, "structure": {"cell": {"a": 7.247, "c": 6.328}, "sites": [["Ca", "2a", 0, 0, 0], ["Bi", "2c", 0, 0.5, 0.25], ["Cr", "2b", 0, 0, 0.5], ["Cr", "2d", 0, 0.5, 0.75], ["O", "8i", 0.1806, 0, 0.6634], ["O", "8i", 0.321, 0, 0.0848]], "relaxed_in": "r²SCAN", "before_relaxation": {"source": "a calculated one from the Alexandria database", "space_group": "I-4m2", "cell": {"a": 7.333, "c": 6.419}, "sites": [["Ca", "2a", 0, 0, 0], ["Bi", "2c", 0, 0.5, 0.25], ["Cr", "2b", 0, 0, 0.5], ["Cr", "2d", 0, 0.5, 0.75], ["O", "8i", 0.1839, 0, 0.6679], ["O", "8i", 0.3212, 0, 0.0888]]}}, "notes_on_the_results": {"notes": ["The states at the Fermi level are averaged over about 0.1 eV. Its bands overlap so little that this average may be what gives it most of them, so they and the Sommerfeld coefficient are only rough.", "Through its 8 O, Ca shares edges with 4 Bi and 2 Cr, and corners with 4 Cr. Through its 8 O, Bi shares edges with 4 Ca and 2 Cr, and corners with 4 Cr. Through its 4 O, Cr1 shares edges with 2 Ca, and corners with 4 Bi. Through its 4 O, Cr2 shares edges with 2 Bi, and corners with 4 Ca.", "The formation energy is relative to fcc Ca, rhombohedral Bi, antiferromagnetic bcc Cr and O₂ molecules.", "The Cr ions lie on a symmetry axis and, by a rough count from the net moment, may have their d level partly filled, and no run started from a Jahn–Teller distortion that alternates from ion to ion. So r²SCAN could have missed a gap that needs such a distortion, or an order of the orbitals or charges.", "It has no gap, as the valence and conduction bands overlap, by at least 0.09 eV.", "With spin–orbit coupling it has no gap, as the valence and conduction bands, of both spins together, overlap by at least 0.07 eV. Without it there is none, as they overlap by at least 0.09 eV. The two overlaps come from different k-points, so a change in them needn't all be the coupling's."]}, "run_times": {"relaxation_and_ground_state": ["The learned potential PET-OMat, first guess at the structure, which DFT may not use (12 atoms): 9 s on 4 vCPUs (AMD EPYC).", "r²SCAN single point, 11 runs: from 13 s (12 atoms, 5×5×5 k-mesh, light settings) to 36 s (24 atoms, 54 k-points, spin-polarised, light settings) on 4 vCPUs (Intel Xeon), summing to 4.3 min.", "r²SCAN single point, 12 runs (spin-polarised): from 12 s (24 atoms, 48 k-points, light settings) to 2.3 min (48 atoms, 128 k-points) on 16 vCPUs (Intel Xeon), summing to 8.0 min.", "r²SCAN relaxation, 4 runs (spin-polarised): from 14 s (12 atoms, 6×6×6 k-mesh, 7 steps) to 3.9 min (24 atoms, 108 k-points, 8 steps) on 16 vCPUs (Intel Xeon), summing to 5.6 min.", "r²SCAN single point with band energies, 5 runs (12 atoms, 8×8×8 k-mesh, spin-polarised): from 17 s (bands at 12 k-points) to 39 s (bands at 427 k-points) on 16 vCPUs (Intel Xeon), summing to 2.3 min.", "r²SCAN single point with density of states (12 atoms, 5×5×5 k-mesh, 10×10×10 k-mesh for the density of states, spin-polarised): 38 s on 16 vCPUs (Intel Xeon).", "r²SCAN+SOC single point with density of states (12 atoms, 5×5×5 k-mesh, 10×10×10 k-mesh for the density of states): 2.7 min on 16 vCPUs (Intel Xeon).", "r²SCAN+SOC single point with band energies (12 atoms, 5×5×5 k-mesh, bands at 18 k-points): 16 s on 16 vCPUs (Intel Xeon).", "Together these used 5.5 vCPU-hours."]}}